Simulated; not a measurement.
{"formula": "RbEu4F10", "space_group": "I4/mmm", "property": "electric field gradients and quadrupole couplings", "method": {"name": "r²SCAN", "program": "dft", "known_error": "In our tests on 74 crystals, none a known magnet or with a U, 83 quadrupole couplings lay typically 10% from the measured ones, but small ones can be far off, and in four salts with nearly degenerate d orbitals Fe's Mössbauer splittings were mostly 1.6 to 3 times too large."}, "notes": ["The gradients are for atoms at rest. Vzz is the tensor's principal value of largest size. A coupling is the size of eQVzz/h, for the isotope's tabulated quadrupole moment Q (Stone, IAEA, INDC(NDS)-0833, 2021). A site's number counts its element's sites in the structure's order.", "Spin–orbit coupling is left out, which can move the gradients at and beside Eu. In our tests it moved some heavy elements' by next to nothing, and Bi's in Bi₂Se₃ by over half.", "We haven't compared a gradient at Eu with measurement, so the known error doesn't cover it.", "The gradients are those of the magnetic state, whose order, uneven filling of the orbitals or slight distortion can give a site a gradient or an asymmetry that the structure's symmetry forbids. Where it makes a site's atoms differ, the largest is given. An NQR line leaves out the hyperfine field of that order, which would split it.", "The remaining notes are on the crystal's structure and ground state.", "r²SCAN puts Eu's filled 4f levels too high, which narrows the gap of a compound of divalent Eu or closes it, and its volume can be 5% too small.", "Without a U, r²SCAN can turn an insulating oxide or halide with moments into a metal.", "r²SCAN can choose the wrong magnetic order in a metal."], "caution": "The crystal's structure or ground state is in some doubt; see the notes after the results.", "values": {"sites": {"Rb": {"Vzz_1e21_V_per_m2": -7.81, "asymmetry": 0.0, "Vzz_axis": "along c", "isotope": "87Rb", "quadrupole_coupling_size_MHz": 25.2, "highest_NQR_line_MHz": 12.6}, "Eu1": {"Vzz_1e21_V_per_m2": 1.68, "asymmetry": 0.0, "isotope": "151Eu", "quadrupole_coupling_size_MHz": 36.7, "highest_NQR_line_MHz": 11.0}, "Eu2": {"Vzz_1e21_V_per_m2": null}, "F1": {"Vzz_1e21_V_per_m2": -0.28, "asymmetry": 0.0}, "F2": {"Vzz_1e21_V_per_m2": -2.31, "asymmetry": 0.77}, "F3": {"Vzz_1e21_V_per_m2": -0.44, "asymmetry": 0.49}}}, "structure": {"cell": {"a": 4.083, "c": 30.264}, "sites": [["Rb", "2a", 0, 0, 0], ["Eu", "4e", 0, 0, 0.201], ["Eu", "4e", 0, 0, 0.3978], ["F", "4d", 0, 0.5, 0.25], ["F", "8g", 0, 0.5, 0.0641], ["F", "8g", 0, 0.5, 0.1564]], "relaxed_in": "r²SCAN", "starting_structure": "a guess, made by putting other elements into another crystal's structure, and relaxing or resizing it with learned potentials"}, "ground_state": {"method": "r²SCAN", "program": "dft", "energy_above_hull_meV_per_atom": 0, "magnetic_order": "ferromagnetic", "kind_of_order_is_decided_in_this_method": false}, "notes_on_the_results": {"notes": ["In 10²¹ V/m², Vzz comes out as +8.87 (asymmetry 0.00) at Eu2. That isn't given as a value, since the f shell isn't half full, and this calculation can't be relied on for which of its orbitals are filled.", "At Eu1, F1, F2 and F3, a coarser mesh of k-points may change the gradient by up to a quarter, or by 0.04 × 10²¹ V/m² where it is small.", "The remaining notes are on the crystal's structure and ground state.", "The magnetic order is undecided, since the lowest states are too close to rank with confidence.", "The ground state's Fermi level lies less than 0.1 eV below a gap of about 1.2 eV, with 1 hole between them for every 15 atoms."]}, "run_times": {"this_property": ["r²SCAN single point with electric field gradients, 2 runs (15 atoms, spin-polarised): 80 s (1,024 k-points) and 1.7 min (400 k-points) on 16 vCPUs."]}}